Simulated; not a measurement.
{"defect": "a vacancy of N", "passivant": "OH", "place": "0.1 Å into the Si from interface 1, Si(001) under Si₃N₄", "stack": "Si₃N₄ on Si(001)", "series": ["the passivants of one N vacancy (at N219, a vacancy of N) in a stack of Si₃N₄ on Si(001), by the passivant"], "model": "The clean cell has 253 atoms and is 11.5 × 11.5 Å in the plane. It repeats 19 Å of Si and 10 Å of amorphous Si₃N₄, with no vacuum. In the plane the Si has r²SCAN's lattice constant (a = 5.444 Å). The film is one small network of about 2.9 g/cm³, which stands in for the glass. 12% of its atoms are H, which its band edges and permittivity leave out. The channel's atoms with one, two and three bonds to N number 1, 6 and 2 at interface 1, and 2, 5 and 3 at interface 2. The cell has one twofold N atom and one fourfold N atom. The cell is one of 48 networks that were annealed by switching bonds under a model of springs, with 18 H atoms on chosen sorts of site. The learned potential PET-MAD relaxed the lowest, and r²SCAN chose among eight for a low energy, a clean gap, a small field in the channel and a usual density. The cell was aged until 47 anneals and pushes with PET-MAD proposed nothing that r²SCAN put 0.01 eV lower. r²SCAN then relaxed its atoms and its period. A real interface has many local structures, and this is only one.", "method": "Plane-wave PAW DFT in our DFT code, with waves that fade out about a cutoff of 510 eV and end at 561, the one k-point (¼, ¼, ¼) and 0.01 eV of Gaussian smearing. The meta-GGA r²SCAN and the screened hybrid HSE06 each relaxed all the atoms, at a fixed lattice. The learned potential PET-MAD, which knows no charge, relaxed 72 starts of the bare defect and 86 with the passivant, and proposed their forms. Rough neutral single points, and then the relaxed states' orbitals, suggested which charges could be stable with the Fermi level between about -1.5 and 2.7 eV on HSE06's scale below. No charge past ±4 was tried, nor past ±2 in a cell that differs from the clean one only by an O atom or an added H. r²SCAN relaxed the likeliest forms, and any that were built by rule, with the charge +3, +2, +1, 0, −1, −2 or −3 when bare and +2, +1, 0, −1 or −2 with the passivant. In each charge that the bare defect or the passivated one held, it also relaxed any new form among the lowest two that another learned potential found from those forms and 32 or more distortions. For the bare and the passivated defect that search had two rounds, whose starts and forms are counted together, repeats included. The second had more and other distortions, and handed up to twice as many forms to r²SCAN. HSE06 relaxed the lowest of them, and further starts. Each charge's lowest state was then solved again with a free spin and a search for lower electronic states. A charge counts only if it stays at the defect, and its periodic images are removed by this study's own solution of Komsa and Pasquarello's model for layered dielectrics. The single points are only of the charges that HSE06 holds. So small a cell can't show a shallow level. A layer's band edges are calculated apart, in the same functional on a k-mesh, and lined up by the potential at its inner atoms. They are the bulk material's, and lack a thin layer's confinement, though a monolayer's are those of the lone sheet. A crystal's have r²SCAN's shift from spin–orbit coupling, which nothing else has, and a glass's lie in the tails of its bands. No energy has vibrations or temperature.", "known_errors": "Against 10 measured activation energies of H₂'s reaction with dangling bonds and of the H's loss, with zero-point terms, HSE06 was 0.35 eV off on average (16% of their size). That missed our marks, but beat predicting no change between like cases. The others' mean misses were: HISS 0.36 eV (17%), r²SCAN 0.39 eV (18%). At the Si and Ge of a channel, its barriers counted from H₂ in the gas were on average 0.33 eV too low (21%), and its energies to free an H atom 0.48 eV too high (18%). Some of the measured barriers count from H₂ dissolved in the oxide, which could move that first error by 0.1 eV (6%) either way. Those are all in Si, SiGe, SiC or SiO₂, and no other material's, passivant's or step's energy was checked. r²SCAN's anharmonic X–H stretches were on average 2.6% from 12 measured ones, some of them on free surfaces. That failed our check, as it did no better between like cases than predicting no change. Against 10 measured levels of dangling bonds at Si and SiC under SiO₂, HSE06 was 0.58 eV off on average (28% of the gap). That failed our check, as it did no better between like cases than predicting no change. On Si its +1/0 levels were on average 0.31 eV too low (28%), and its 0/−1 levels 0.13 eV too high (12%). On SiC those of a C adatom over a second-layer C, which may not be the measured centre, were 2.01 eV too high (62%). Against 46 measured levels of main-group defects in bulk crystals, placed in the middle of such stacks' channels, HSE06 gave a value for 43, and was 0.13 eV off on average (7% of the gap). That missed our marks, but beat predicting no change between like cases. Against 24 measured levels of transition metals placed likewise, HSE06 was 0.18 eV off on average (13% of the gap). That passed our check. Against 9 measured levels in insulators, which are less surely assigned, HSE06 gave a value for 7, and was 0.54 eV off on average (8% of the insulator's calculated gap), mostly too low. That missed our marks, but beat predicting no change between like cases. Against 36 measured valence offsets at insulators, HSE06 was 0.73 eV off on average (36% of their size), mostly too low. That missed our marks, but beat predicting no change between like cases. HSE06's isotropic hyperfine couplings were a median of 22% from 9 measured ones. That missed our marks, but beat predicting no change between like cases. This stack's HSE06 barrier for holes from Si into amorphous Si₃N₄, as a mean over its interfaces, is 0.43 eV (23%) under the median of 5 laboratories' measurements. This stack's HSE06 barrier for electrons from the valence edge of Si into amorphous Si₃N₄, as a mean over its interfaces, is 0.20 eV (6%) under one laboratory's measurement. At the nitride's K centre (a dangling bond on Si with three N behind it), HSE06 had the neutral's spin on that Si, as measured, at 6 of 6 sites, and the measured negative U at 2 of 6 sites (with no value at 1). The mean of its two levels was 1.22 eV too low (27% of the gap). This is no independent check. A 4×4 k-mesh moved r²SCAN's formation energies of seven defects by up to 0.03 eV (about 1%) in a stack on Si that is 12 Å wide, and a Si vacancy's by 0.18 eV (about 5%) in one of 11 Å. The search for forms had one round unless the method says two, and it can miss a lower one, above all in a glass. After one round, a harder search put some charge over 0.1 eV lower in r²SCAN in 18 of 70 random defects, by 0.55 eV on average (19% of those formation energies) and up to 1.3. After two, a third round did so in 8 of 50 others, by 0.47 eV on average (23% of those formation energies) and up to 1.0. A state with fewer than two unpaired electrons had our DFT code's light search for lower electronic states, and its standard one lowered none of 180 such states. In 139 defects, VASP's r²SCAN levels on the same structures differed by 0.02 eV on average (0.8% of the first layer's HSE06 gap). In 73 cases drawn at random, a wider search from another seed found a passivated form over 0.1 eV lower in r²SCAN for 21, by up to 3.44 eV (74% of its binding energy). In 69 cases, VASP's r²SCAN binding energy on the same structures differed by 0.03 eV on average (0.5%).", "notes": ["In HSE06's charge +2 the group has come apart, as H255 has left it.", "In HSE06's charge +1 the group has come apart, as H255 has left it.", "In HSE06's charge 0 the group has come apart, as H255 has left it.", "In HSE06's charge −1 the group has come apart, as H255 has left it.", "In HSE06's charge −2 the group has come apart, as H255 has left it.", "With the passivant: At a level outside the gap of Si, one of the two charges would in time give its carrier to those bands. It stays at the defect here, since this thin cell's gap is wider or its own atoms hold it."], "conventions": "Edges, levels and orbitals count from each functional's own valence edge of Si, where that layer comes nearest to the bare defect. A built-in field makes that edge vary with depth, which moves any energy that changes the charge. A binding energy is what it takes to remove the passivant, and a reaction energy is negative where passivation gives energy off. An energy at an edge or at mid-gap has the Fermi level there in Si, and each defect in its lowest held charge. Atoms keep their numbers in the clean stack, added ones follow those, and z runs across the layers. Each near atom is at its periodic image nearest the defect, so a bond may cross the cell's edge. An IAO charge is an atom's charge in our DFT code's intrinsic atomic orbitals.", "band_edges_eV": {"HSE06": {"Si": {"valence": 0.0, "conduction": 1.13}, "amorphous Si₃N₄": {"valence": -1.51, "conduction": 2.94}}, "HISS": {"Si": {"valence": 0.0, "conduction": 1.41}, "amorphous Si₃N₄": {"valence": -1.79, "conduction": 3.49}}, "TASK": {"Si": {"valence": 0.0, "conduction": 1.0}, "amorphous Si₃N₄": {"valence": -1.4, "conduction": 3.11}}, "r²SCAN": {"Si": {"valence": 0.0, "conduction": 0.76}, "amorphous Si₃N₄": {"valence": -1.17, "conduction": 2.39}}, "G₀W₀ from HSE06, in the bulk crystal, on HSE06's scale, with no like correction to the defect's levels": {"known_error": "G₀W₀'s edges aren't shown to be better than the hybrids'. It has no vertex terms or vibrations, its gap of Si is 1.41 eV, or 26% over the 1.12 measured at room temperature, and a start from r²SCAN made seven crystals' gaps 6 to 15% narrower.", "Si": {"valence": -0.55, "conduction": 0.86}}}, "binding_energy_eV": {"against a free OH radical": {"with both in charge +1": {"HSE06": 5.71, "HISS": 6.06, "r²SCAN": 5.84}, "with both in charge 0": {"HSE06": 6.69, "HISS": 7.01, "r²SCAN": 6.85}, "with both in charge −1": {"HSE06": 4.92, "HISS": 5.34, "r²SCAN": 5.19}, "at the valence edge": {"HSE06": 6.33, "HISS": 6.5, "r²SCAN": 6.75}, "at mid-gap": {"HSE06": 6.69, "HISS": 7.01, "r²SCAN": 6.85}, "at the conduction edge": {"HSE06": 6.36, "HISS": 6.78, "r²SCAN": 6.65}}}, "reaction_energy_at_mid-gap_eV": {"exchanging atoms with O₂ molecules and H₂ molecules": {"HSE06": -6.3, "HISS": -6.79, "r²SCAN": -6.4}, "from H₂O, giving off 1/2 H₂": {"HSE06": -3.68, "HISS": -4.03, "r²SCAN": -3.92}}, "effect on the gap of Si": {"bare, it has a deep level in the gap; with the passivant, it is neutral across the gap": ["HSE06", "TASK", "r²SCAN"], "bare, it has a deep level in the gap; with the passivant, it has a deep level in the gap": ["HISS"]}, "lowest_held_charges_as_the_Fermi_level_rises_through_that_gap": {"bare": {"HSE06": ["+1", "0", "−1"], "HISS": ["+1", "0", "−1"], "TASK": ["+1", "0", "−1"], "r²SCAN": ["+1", "0", "−1"]}, "passivated": {"HSE06": ["0"], "HISS": ["+2", "0"], "TASK": ["0"], "r²SCAN": ["0"]}}, "charge_transition_levels_eV": {"bare": {"+1/0": {"HSE06": 0.36, "HISS": 0.54, "TASK": 0.07, "r²SCAN": 0.1}, "0/−1": {"HSE06": 0.8, "HISS": 1.17, "TASK": 0.51, "r²SCAN": 0.55}}, "passivated": {"+2/+1, which are never the lowest together in HSE06": {"HSE06": 0.3, "HISS": 0.44, "TASK": 0.07, "r²SCAN": 0.04}, "+2/0": {"HSE06": -0.16, "HISS": 0.01, "TASK": -0.64, "r²SCAN": -0.44}, "+1/0, which are never the lowest together in HSE06": {"HSE06": -0.62, "HISS": -0.42, "TASK": -1.35, "r²SCAN": -0.92}, "0/−1, which are never the lowest together in HSE06": {"HSE06": 2.56, "HISS": 2.85, "TASK": 2.6, "r²SCAN": 2.21}, "0/−2": {"HSE06": 2.03, "HISS": 2.36, "TASK": 1.93, "r²SCAN": 1.7}, "−1/−2, which are never the lowest together in HSE06": {"HSE06": 1.49, "HISS": 1.86, "TASK": 1.26, "r²SCAN": 1.2}}}, "agreement_of_the_functionals": {"spread_of_the_binding_energy_at_mid-gap": "0.32 eV, or 5% of HSE06's binding energy", "all_give_the_reaction_with_the_elements_one_sign": true}, "bare_at_mid-gap_in_HSE06": [{"charge": "0", "net_spin_moment_mu_B": 1, "atoms": [{"atom": "Si186", "bonds_angstrom": {"N239": 1.719, "N133": 1.741, "N229": 1.756}, "bond_angles_degrees": [95.2, 103.1, 128.0], "iao_charge": 1.15, "iao_charge_in_the_clean_stack": 1.45}, {"atom": "Si112", "bonds_angstrom": {"N225": 1.786, "Si103": 2.355, "Si104": 2.496}, "bond_angles_degrees": [96.2, 103.9, 109.6], "iao_charge": 0.34, "iao_charge_in_the_clean_stack": 0.82}, {"atom": "Si109", "bonds_angstrom": {"N211": 1.774, "Si100": 2.319, "Si105": 2.401}, "bond_angles_degrees": [103.0, 114.8, 125.4], "iao_charge": 0.37, "iao_charge_in_the_clean_stack": 0.8}], "distances_across_the_defect_angstrom": {"Si186–Si112": 2.81, "Si112–Si109": 3.44, "Si186–Si109": 3.87}, "largest_move_of_a_host_atom_angstrom": {"within 5 Å": 0.5, "beyond": 0.16}, "hirshfeld_spins": {"Si109": 0.43, "N211": 0.07}, "hyperfine_couplings_MHz": [{"atom": "Si109", "isotope": "Si-29", "isotropic": -227.0, "principal_values": [-337.0, -173.4, -170.7]}, {"atom": "Si186", "isotope": "Si-29", "isotropic": -73.5, "principal_values": [-83.9, -68.6, -67.8]}, {"atom": "Si105", "isotope": "Si-29", "isotropic": -25.0, "principal_values": [-33.5, -22.3, -19.1]}, {"atom": "Si112", "isotope": "Si-29", "isotropic": 13.1, "principal_values": [8.8, 10.6, 19.8]}], "localised_orbitals": [{"eV": 0.03, "spin": "up", "filling": 1.0, "share_on_the_near_atoms": 0.6, "largest_shares": {"Si109": 0.3, "N211": 0.06, "Si112": 0.06, "Si105": 0.05}}, {"eV": 1.25, "spin": "down", "filling": 0.0, "share_on_the_near_atoms": 0.6, "largest_shares": {"Si109": 0.27, "Si112": 0.08, "Si186": 0.05, "Si105": 0.05}}], "included_correction_for_periodic_images_eV": 0.0}], "passivated_in_HSE06": [{"charge": "+2", "net_spin_moment_mu_B": 0, "atoms": [{"atom": "O254", "bonds_angstrom": {"Si186": 1.673, "Si112": 1.695}, "bond_angles_degrees": [140.3], "iao_charge": -0.9}, {"atom": "H255", "bonds_angstrom": {"N224": 1.019}, "iao_charge": 0.33}], "new_bonds_angstrom": {"Si112–O254": 1.69, "Si186–O254": 1.67, "N224–H255": 1.02}, "largest_move_of_a_host_atom_angstrom": {"within 5 Å": 0.86, "beyond": 0.28}, "included_correction_for_periodic_images_eV": 0.34}, {"charge": "+1", "net_spin_moment_mu_B": 1, "atoms": [{"atom": "O254", "bonds_angstrom": {"Si186": 1.652, "Si112": 1.685}, "bond_angles_degrees": [147.7], "iao_charge": -0.9}, {"atom": "H255", "bonds_angstrom": {"N224": 1.019}, "iao_charge": 0.33}, {"atom": "Si109", "bonds_angstrom": {"N211": 1.783, "Si100": 2.307, "Si105": 2.384}, "bond_angles_degrees": [103.9, 115.9, 128.9], "iao_charge": 0.36, "iao_charge_in_the_clean_stack": 0.8}], "new_bonds_angstrom": {"Si112–O254": 1.68, "Si186–O254": 1.65, "N224–H255": 1.02}, "largest_move_of_a_host_atom_angstrom": {"within 5 Å": 0.6, "beyond": 0.18}, "hirshfeld_spins": {"Si109": 0.49}, "hyperfine_couplings_MHz": [{"atom": "Si109", "isotope": "Si-29", "isotropic": -238.4, "principal_values": [-366.7, -176.1, -172.4]}, {"atom": "Si95", "isotope": "Si-29", "isotropic": -59.5, "principal_values": [-69.0, -55.8, -53.8]}, {"atom": "O254", "isotope": "O-17", "isotropic": -44.6, "principal_values": [-51.8, -41.1, -40.9]}, {"atom": "Si105", "isotope": "Si-29", "isotropic": -18.6, "principal_values": [-25.8, -17.3, -12.7]}], "localised_orbitals": [{"eV": -0.04, "spin": "up", "filling": 1.0, "share_on_the_near_atoms": 0.46, "largest_shares": {"Si109": 0.38, "Si105": 0.07, "N211": 0.06}}], "included_correction_for_periodic_images_eV": 0.1}, {"charge": "0", "net_spin_moment_mu_B": 0, "atoms": [{"atom": "O254", "bonds_angstrom": {"Si109": 1.679, "Si112": 1.689}, "bond_angles_degrees": [139.9], "iao_charge": -0.89}, {"atom": "H255", "bonds_angstrom": {"Si186": 1.495}, "iao_charge": -0.2}], "new_bonds_angstrom": {"Si109–O254": 1.68, "Si112–O254": 1.69, "Si186–H255": 1.49}, "largest_move_of_a_host_atom_angstrom": {"within 5 Å": 0.93, "beyond": 0.11}, "included_correction_for_periodic_images_eV": 0.0, "near_atoms_angstrom": {"H255": [-0.94, -0.52, 0.48], "O254": [0.94, 0.52, -0.48], "Si112": [0.88, -1.01, -1.19], "Si186": [-0.96, -0.21, 1.94], "Si109": [0.73, 2.14, -0.88], "N225": [0.87, -2.5, -0.2], "N239": [-0.96, 1.45, 2.14], "N229": [0.23, -1.36, 2.48], "Si103": [-1.12, -1.05, -2.42], "Si184": [-0.04, -2.65, 1.31], "N211": [0.13, 3.09, 0.5], "Si117": [-3.04, -0.58, -1.08], "N238": [-1.73, -2.93, 1.03], "N133": [-2.53, -0.74, 2.4], "Si158": [-2.99, -1.72, 1.1], "Si100": [-1.05, 2.55, -2.38], "Si104": [2.87, -1.05, -2.45], "H134": [-3.14, 0.02, 2.7], "Si105": [2.84, 2.63, -1.99]}}, {"charge": "−1", "net_spin_moment_mu_B": 1, "atoms": [{"atom": "O254", "bonds_angstrom": {"Si186": 1.618, "Si112": 1.815}, "bond_angles_degrees": [143.6], "iao_charge": -0.95}, {"atom": "H255", "bonds_angstrom": {"Si112": 1.51}, "iao_charge": -0.16}, {"atom": "Si109", "bonds_angstrom": {"N211": 1.784, "Si100": 2.307, "Si105": 2.404}, "bond_angles_degrees": [103.9, 114.6, 128.2], "iao_charge": 0.37, "iao_charge_in_the_clean_stack": 0.8}], "new_bonds_angstrom": {"Si112–O254": 1.82, "Si112–H255": 1.51, "Si186–O254": 1.62}, "largest_move_of_a_host_atom_angstrom": {"within 5 Å": 0.76, "beyond": 0.14}, "hirshfeld_spins": {"Si109": 0.46}, "hyperfine_couplings_MHz": [{"atom": "Si109", "isotope": "Si-29", "isotropic": -315.9, "principal_values": [-437.5, -256.8, -253.5]}, {"atom": "Si112", "isotope": "Si-29", "isotropic": -78.7, "principal_values": [-82.9, -77.1, -76.1]}, {"atom": "Si95", "isotope": "Si-29", "isotropic": -52.9, "principal_values": [-59.9, -50.3, -48.4]}, {"atom": "H255", "isotope": "H-1", "isotropic": 40.6, "principal_values": [33.7, 36.5, 51.5]}], "localised_orbitals": [{"eV": 0.66, "spin": "up", "filling": 1.0, "share_on_the_near_atoms": 0.6, "largest_shares": {"Si109": 0.32, "H255": 0.08, "N211": 0.06, "Si104": 0.06}}], "included_correction_for_periodic_images_eV": 0.07}, {"charge": "−2", "net_spin_moment_mu_B": 0, "atoms": [{"atom": "O254", "bonds_angstrom": {"Si186": 1.62, "Si112": 1.821}, "bond_angles_degrees": [140.9], "iao_charge": -0.93}, {"atom": "H255", "bonds_angstrom": {"Si112": 1.502}, "iao_charge": -0.18}], "new_bonds_angstrom": {"Si112–O254": 1.82, "Si112–H255": 1.5, "Si186–O254": 1.62}, "largest_move_of_a_host_atom_angstrom": {"within 5 Å": 0.77, "beyond": 0.14}, "localised_orbitals": [{"eV": 1.02, "spin": "both", "filling": 1.0, "share_on_the_near_atoms": 0.55, "largest_shares": {"Si109": 0.31, "H255": 0.07, "Si105": 0.07, "Si103": 0.06}}], "included_correction_for_periodic_images_eV": 0.27}], "hydrogen's_vibrations_in_r²SCAN": {"charge": "0", "stretches_with_only_that_bond's_atoms_moving_per_cm": [{"bond": "Si186–H255", "length_angstrom": 1.488, "with_H": {"harmonic": 2163, "anharmonic_fundamental": 2088}, "with_D": {"harmonic": 1556, "anharmonic_fundamental": 1518}}]}, "higher_forms_with_the_passivant": {"charge +2": {"r²SCAN": [{"eV_higher": 0.61, "net_spin_moment_mu_B": 0, "new_bonds_angstrom": {"Si112–O254": 1.72, "Si186–O254": 1.65, "N229–H255": 1.03}}, {"eV_higher": 1.44, "net_spin_moment_mu_B": 0, "new_bonds_angstrom": {"Si112–O254": 1.86, "Si186–O254": 1.92, "O254–H255": 0.98}}]}, "charge +1": {"r²SCAN": [{"eV_higher": 0.61, "net_spin_moment_mu_B": 1, "new_bonds_angstrom": {"Si112–O254": 1.71, "Si186–O254": 1.64, "N229–H255": 1.03}}, {"eV_higher": 0.93, "net_spin_moment_mu_B": 1, "new_bonds_angstrom": {"Si112–O254": 1.84, "Si186–O254": 1.79, "O254–H255": 1.03}}]}, "charge 0": {"r²SCAN": [{"eV_higher": 0.12, "net_spin_moment_mu_B": 0, "new_bonds_angstrom": {"Si109–H255": 1.48, "Si112–O254": 1.68, "Si186–O254": 1.65}}, {"eV_higher": 1.57, "net_spin_moment_mu_B": 0, "new_bonds_angstrom": {"Si112–O254": 1.72, "Si186–O254": 1.63, "N224–H255": 1.02}}, {"eV_higher": 1.88, "net_spin_moment_mu_B": 0, "new_bonds_angstrom": {"Si105–H255": 1.51, "Si112–O254": 1.69, "Si186–O254": 1.66}, "broken_bonds_angstrom": {"Si95–Si105": 3.46}}, {"eV_higher": 2.16, "net_spin_moment_mu_B": 0, "new_bonds_angstrom": {"Si112–O254": 1.76, "Si186–O254": 1.61, "N229–H255": 1.03}}]}, "charge −1": {"r²SCAN": [{"eV_higher": 0.35, "net_spin_moment_mu_B": 1, "new_bonds_angstrom": {"Si105–H255": 1.54, "Si112–O254": 1.69, "Si186–O254": 1.65}, "broken_bonds_angstrom": {"Si95–Si105": 3.08}}]}, "charge −2": {"r²SCAN": [{"eV_higher": 0.1, "net_spin_moment_mu_B": 0, "new_bonds_angstrom": {"Si112–O254": 1.83, "Si112–H255": 1.51, "Si186–O254": 1.61}}, {"eV_higher": 0.3, "net_spin_moment_mu_B": 0, "new_bonds_angstrom": {"Si105–H255": 1.54, "Si112–O254": 1.69, "Si186–O254": 1.65}, "broken_bonds_angstrom": {"Si95–Si105": 3.04}}]}}, "run_times": ["r²SCAN relaxation in our DFT code, 34 runs (252 to 253 atoms): 48 to 564 s each on 16 vCPUs (AMD EPYC).", "search of the defect's forms with the learned potential PET-MAD, 4 runs (252 to 254 atoms): 310 to 600 s each on 16 vCPUs (AMD EPYC, Intel Xeon).", "r²SCAN single point with a search for lower states in our DFT code, 4 runs (252 to 253 atoms): 81 to 236 s each on 16 vCPUs (AMD EPYC, Intel Xeon).", "r²SCAN rough single points on the proposed forms in our DFT code, 13 runs (252 to 254 atoms): 42 to 129 s each on 16 vCPUs (AMD EPYC, Intel Xeon, Intel Xeon 6975P-C).", "relaxations with a learned potential, and not DFT, 15 runs (252 to 254 atoms): 3 to 16 s each on one shared H100.", "HSE06 relaxation in our DFT code, 2 runs (253 to 254 atoms): 280 to 1,196 s each on 16 vCPUs (AMD EPYC, AMD EPYC 9755).", "HSE06 single point with a search for lower states in our DFT code (253 atoms): 389 s on 32 vCPUs (AMD EPYC).", "HSE06 relaxation in our DFT code, 6 runs (252 to 254 atoms): 16 to 27 s each on one H100.", "HSE06 relaxation in our DFT code, 2 runs (252 atoms): 19 to 23 s each on one H200.", "HSE06 single point with a search for lower states in our DFT code, 7 runs (252 to 254 atoms): 30 to 36 s each on one H100.", "HSE06 single point with a search for lower states in our DFT code (252 atoms): 40 s on one H200.", "HISS single point with a search for lower states in our DFT code, 2 runs (252 atoms): 46 to 60 s each on one H200.", "HISS single point with a search for lower states in our DFT code (253 atoms): 376 s on 32 vCPUs (AMD EPYC).", "HISS single point with a search for lower states in our DFT code, 6 runs (252 to 254 atoms): 45 to 66 s each on one H100.", "TASK single point with a search for lower states in our DFT code, 4 runs (252 to 253 atoms): 80 to 235 s each on 16 vCPUs (AMD EPYC).", "r²SCAN relaxation in our DFT code, 33 runs (253 to 254 atoms): 10 to 22 s each on one H100.", "r²SCAN single point with a search for lower states in our DFT code, 7 runs (254 atoms): 11 to 17 s each on one H100.", "TASK single point with a search for lower states in our DFT code, 5 runs (254 atoms): 11 to 20 s each on one H100.", "r²SCAN displacements of hydrogen in our DFT code (254 atoms): 296 s on 16 vCPUs (AMD EPYC 9755)."]}